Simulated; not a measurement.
{"material": "amorphous Zn₇₀Sn₃₀ oxide", "nominal_atomic_percent": {"O": 56.52, "Sn": 13.04, "Zn": 30.43}, "how_its_cells_were_made": "The learned potential PET-MAD-S 1.6 cooled 6 melts of about 100 atoms (starting temperature 3100 to 3500 K) at 68 to 670 K/ps, with its pressure corrected to DFT's, to 45% of their starting temperature, and then to 300 K in a few ps. VASP, in r²SCAN+rVV10 without spin, then relaxed each glass's atoms and volume at 0 K. Springs kept the hot anions from pairing. So fast a quench leaves more disorder than a real glass has, and the composition may really crystallise or unmix.", "cells": 6, "density": {"method": "The volume that VASP's r²SCAN+rVV10 gave after the learned potential's quench.", "known_error": "It was 4% from the measured density (root mean square) in 45 oxide glasses and dense films.", "g_per_cm3": 6.05}, "thermal_conductivity": {"method": "Calculated by the harmonic theory of Allen and Feldman, in r²SCAN+rVV10 without spin, by our plane-wave PAW DFT code. That relaxed each cell's atoms again at its volume, to 0.003 eV/Å, and found its force constants by perturbation theory, at 500 eV and Γ. They were interpolated to 4×4×4 wavevectors, with the long-ranged forces of the Born charges. A mode's diffusivity sums its couplings to the others by the heat flux, and we gave that sum's delta function a Gaussian's standard deviation of 0.95 to 1 meV, which is four spacings of the lower half of the modes. The modes have Bose–Einstein statistics, and the structure is frozen at every temperature. Anharmonicity, the long free paths of sound waves, any electrons' heat and a film's interfaces are left out.", "known_error": "It usually reads low, and it failed its check on films. For about 55 bulk oxide glasses at room temperature, it gave a median 0.8 of the measured value, and 0.65 to 1.1 for eight in ten. About a quarter of those were measured as diffusivities, which we multiplied by our own heat capacities. For 19 oxide and nitride films the median was 0.8 too, but that range was 0.5 to 1.6, and it predicted the changes between one laboratory's films no better than assuming none. In–Zn and In–Ga–Zn oxides read 0.45 to 0.75, and no oxide of Hf or Zr could be checked. Other temperatures are nearly unchecked, and the cold values can be much lower still, as Si₃N₄'s was at 100 K.", "numerical_tests": "In tests on three to fourteen oxide cells each, other k-points, a higher cutoff or HSE06 moved the value at 300 K by under 2%. Twice the atoms moved Al₂O₃'s by 2%, and SiO₂'s by −1 ± 8%. VASP's force constants, with our own sum, agreed within 3% in two cells.", "cautions": ["Some of these results are doubtful; see the notes after them."], "at_300_k_w_per_m_k": 0.807, "its_standard_error_over_the_cells": 0.01, "by_cell_at_300_k_w_per_m_k": {"1": 0.767, "2": 0.843, "3": 0.824, "4": 0.786, "5": 0.791, "6": 0.831}, "thermal_diffusivity_at_300_k_mm2_per_s": 0.301, "by_temperature_w_per_m_k": {"100 K": 0.466, "150 K": 0.605, "200 K": 0.699, "250 K": 0.763, "300 K": 0.807, "400 K": 0.86, "500 K": 0.889, "600 K": 0.905}, "notes_on_the_results": {"cautions": ["In cell 6, the Bragg reflections are near or over our limit for a glass, so there may be some crystalline order."]}}, "minimum_thermal_conductivity": {"method": "Cahill and Pohl's formula, for comparison, with the speeds of sound from Voigt's averages of VASP's r²SCAN+rVV10 elastic constants. For those a learned potential proposed how the ions follow a strain.", "known_error": "For about 75 oxides and nitrides, the value at 300 K was a median 1.0 times the measured one, and 0.7 to 1.6 for eight in ten. Such cells' Young's moduli average about a fifth under the measured ones, so the speeds are probably a tenth low.", "longitudinal_and_transverse_speeds_km_per_s": [5.24, 2.59], "at_300_k_w_per_m_k": 0.97, "at_high_temperature_w_per_m_k": 1.1}, "thermodynamics": {"method": "Our harmonic sums over the same r²SCAN+rVV10 modes of our DFT code, at constant volume.", "known_error": "They weren't checked against measurements. They leave out anharmonicity, expansion, the glass transition and the configurational entropy.", "heat_capacity_j_per_g_k": {"100 K": 0.202, "150 K": 0.291, "200 K": 0.359, "250 K": 0.408, "300 K": 0.443, "400 K": 0.486, "500 K": 0.51, "600 K": 0.525}, "vibrational_entropy_at_300_k_j_per_k_and_mole_of_atoms": 22.1, "zero_point_energy_mev_per_atom": 61.5}, "vibrations": {"method": "Our sums over the same harmonic r²SCAN+rVV10 modes and Allen–Feldman diffusivities of our DFT code, with the cells pooled. A participation ratio is 1 where all atoms share a mode's energy equally.", "known_error": "They weren't checked against measurements. In four cells of various glasses, VASP's wavenumbers agreed within about 5 cm⁻¹ (root mean square). So small a cell describes the lowest band poorly, and overstates a localised mode's participation ratio.", "columns": ["per cent of the modes", "their mean diffusivity in mm²/s", "per cent of the conductivity at 300 K", "their mean participation ratio at Γ", "per cent of the infrared intensity at Γ, by the Born charges of every cell"], "by_wavenumber_per_cm": {"0 to 50": [1.8, 0.856, 6.3, 0.16, 0.3], "50 to 100": [9.7, 0.442, 17.7, 0.29, 1.1], "100 to 150": [13.2, 0.381, 20.5, 0.33, 2.1], "150 to 200": [9.7, 0.377, 14.6, 0.38, 3.6], "200 to 250": [8.7, 0.306, 10.2, 0.39, 4.7], "250 to 300": [7.5, 0.199, 5.5, 0.35, 6.6], "300 to 350": [5.7, 0.158, 3.1, 0.26, 11.6], "350 to 400": [5.9, 0.18, 3.4, 0.24, 14.8], "400 to 450": [6.7, 0.219, 4.4, 0.25, 17.5], "450 to 500": [6.8, 0.243, 4.6, 0.26, 13.7], "500 to 550": [6.6, 0.233, 3.9, 0.26, 8.4], "550 to 600": [5.9, 0.2, 2.8, 0.22, 6.0], "600 to 650": [4.9, 0.181, 1.9, 0.17, 4.4], "650 to 700": [4.0, 0.111, 0.8, 0.12, 2.8], "700 to 750": [2.3, 0.055, 0.2, 0.06, 1.9], "750 to 800": [0.6, 0.008, 0.0, 0.03, 0.5]}}, "dielectric_response": {"method": "Perturbation theory in r²SCAN+rVV10 by our DFT code, on a shifted 2×2×2 mesh, with the ions' part from the harmonic modes at Γ. One soft mode can dominate that part in a cell, so these are medians over every cell.", "known_error": "These weren't themselves checked against measurements. In 356 oxide cells both constants were a median 2% above those of a method in VASP, whose static constant erred by about 25% against measured oxides. That one was 1.6 to 1.8 times too high for five of nine films with much La or Zr, and only 0.4 to 0.6 of the four highest measured constants, those of Nb₂O₅, SrTa₂O₆, LaLuO₃ and a bismuth borate.", "electronic_dielectric_constant": 4.31, "static_dielectric_constant": 14.8, "mean_born_charges_e": {"O": -2.07, "Sn": 3.96, "Zn": 2.15}}, "notes_on_the_results": {"remarks": ["1 of the 6 melts showed Bragg peaks at first, and ended amorphous only when cooled again, faster."]}, "run_times": ["r²SCAN+rVV10 relaxation, perturbation theory with a field and Allen–Feldman sums in our DFT code, 6 runs (99 to 101 atoms): 595 to 676 s each on 16 vCPUs (AMD EPYC)."]}